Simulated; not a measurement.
{"formula": "SrZn2Sb2", "space_group": "P-3m1", "property": "point defect", "of": {"defect": "O on Sb's site"}, "method": {"name": "HSE06 supercell at one k-point, with the atoms held where r²SCAN+rVV10 left them after a search in PBEsol, and corrected for its size", "program": "VASP 6.6.1, with our DFT code for the band gap and the permittivities, and pydefect 0.10.1 for the correction", "known_error": "Twenty donors' levels were 0.13 eV from measured ones on average, but the eight deeper than 0.1 eV were 0.3 off and the worst 1.2; those tests had no host whose gap r²SCAN closes."}, "notes": ["Charges from +1 to −1 were calculated, in a supercell of 50 atoms whose images lie 10.9 Å apart. There, at one mean-value k-point, away from Γ, VASP relaxed twelve defect structures with PBEsol, and then, with r²SCAN+rVV10, the best at each charge that the defect held. A relaxation stops, often at its first step in the second functional, once it is predicted to gain under 4 meV more in the first or 8 meV in the second, and that gain is counted. One that runs out of steps may have up to 50 meV left. The size correction (after Kumagai and Oba) uses a static permittivity of 18 to 21 by axis, from our DFT code's perturbation theory with r²SCAN. That functional gives this crystal next to no gap, so the permittivity is a rough one, from a coarse k-mesh that avoids the points of high symmetry.", "A shallow level's depth isn't the hybrid's own, since the model takes its mass and permittivity from the study in r²SCAN."], "caution": "Some of these results are doubtful; see the notes after them.", "values": {"host_band_gap_eV": 0.38, "stable_charges": [0, -1], "transition_levels": [{"charges": "0/-1", "above_valence_band_eV": 0.01, "below_conduction_band_eV": 0.36, "kind": "shallow acceptor"}]}, "structure": {"cell": {"a": 4.486, "c": 7.684}, "sites": [["Sr", "1a", 0, 0, 0], ["Zn", "2d", "1/3", "2/3", 0.3669], ["Sb", "2d", "1/3", "2/3", 0.729]], "relaxed_in": "r²SCAN+rVV10", "starting_structure": "a measured one from the Crystallography Open Database"}, "ground_state": {"method": "r²SCAN+rVV10", "program": "our DFT code", "energy_above_hull_meV_per_atom": 0, "magnetic_order": "none"}, "notes_on_the_results": {"notes": ["VASP then ran HSE06 on two of the defect's structures and on the perfect cell, with the atoms held. Those are the states that were stable in r²SCAN or might become so, and the hybrid hasn't tested any other charge. The valence-band top is the perfect cell's highest level, moved by r²SCAN's step from its k-point to the true top, and the gap of 0.4 eV is HSE06's by our DFT code. Spin–orbit coupling is left out, and may narrow that gap by up to a few tenths of an eV.", "As the Fermi level rises through the gap, the defect's charge goes from 0 to −1. (0/−1) is shallow: no deeper state of its hole was found, and a hydrogen-like model with a calculated band mass of 0.33 free-electron masses binds it by roughly 0.013 eV. No positive state was found to be stable in the gap.", "Counting from the valence-band top, the study from r²SCAN+rVV10's energies, in the same gap, has (0/−1) shallow, about 0.013 eV from the valence-band top by a hydrogen-like model.", "At a charge of −1, it has 1 Zn at 1.88 Å and 3 Sr at 2.38 to 2.44 Å, where Sb had 4 Zn at 2.69 to 2.78 Å and 3 Sr at 3.32 Å (of which 3 Zn are now 3.61 to 4.30 Å away), and lies 1.5 Å off the site, and one Zn atom has moved 2.7 Å towards the defect's site.", "In HSE06 some of the charge is in a band at a charge of 0, so that state is left out.", "These further numbers aren't settled. A state at a charge of 0 isn't counted, since some of the charge is in a band. If it is counted, then by HSE06's own states, at 0 and −1, (0/−1) lies 0.22 eV inside the valence band. The energy of so spread a hole depends on the cell. At its one k-point, the perfect crystal's highest filled level lies 0.30 eV below the valence-band top, and the hole gains up to 0.10 eV by exchange with itself.", "With so narrow a gap in r²SCAN the bands are far from parabolic, so the band mass is rough, and so is a shallow level's depth. Only the nearest neighbours are listed, so longer bonds may be left out.", "In r²SCAN+rVV10 the crystal's bands meet or nearly do, so its step to the valence-band top is rough.", "The remaining notes are on the crystal's structure and ground state.", "Learned potentials relaxed some other structures of this formula and put them higher, and DFT didn't calculate them, so one may still be lower.", "The ground state's bands, in r²SCAN+rVV10, touch or overlap only slightly, and that functional can close a real gap."]}, "run_times": {"this_property": ["Our DFT code, r²SCAN single point, 2 runs (5 atoms): 6 s (75 k-points) and 9 s (847 k-points) on 4 vCPUs (AMD EPYC).", "Our DFT code, r²SCAN single point with band energies, 2 runs (5 atoms, 375 k-points): 7 s (bands at 9 k-points) and 15 s (bands at 203 k-points) on 4 vCPUs (AMD EPYC).", "Our DFT code, r²SCAN single point with band energies (5 atoms, 375 k-points, bands at 679 k-points): 8 s on 16 vCPUs (AMD EPYC).", "Our DFT code, HSE06 single point with band energies, 4 runs (5 atoms, 144 k-points): from 32 s (bands at 1 k-point) to 52 s (bands at 4 k-points) on 16 vCPUs (AMD EPYC), summing to 3.0 min.", "Our DFT code, r²SCAN single point with band energies (5 atoms, 196 k-points, bands at 4 k-points): 6 s on 4 vCPUs (AMD EPYC).", "Our DFT code, r²SCAN DFPT permittivity and Born charges with their ground state (5 atoms, 75 k-points): 2.4 min on 4 vCPUs (AMD EPYC).", "Our DFT code, r²SCAN DFPT Γ-point phonons with their ground state (5 atoms, 75 k-points): 4.7 min on 4 vCPUs (AMD EPYC).", "pydefect, finite-size charge corrections, 12 runs: 2 to 3 s each on 4 vCPUs (AMD EPYC), summing to 25 s.", "Its runs, timed or not, include those on the perfect crystal, and the semilocal search for the defect's structures."]}}